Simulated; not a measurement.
{"series": "on α-cristobalite SiO₂(101) with 4.9 single silanols per nm²: first Sn(NMe₂)₄ binds at O–H and loses NMe₂ as HNMe₂; and in this step HY replaces the grafted group's NMe₂ with Y, releasing HNMe₂", "what_changes": "the molecule HY", "about": "These values are gathered from the members' own records, and the series may have further members that aren't given here. A pair of members is compared in the methods that have both. The methods disagree on it if two put it in opposite orders, each by more than any stated margin, and it's otherwise too close to tell if one is within that margin. Signs are counted likewise. A percentage is null where the mean size is within the margin. Agreement between methods doesn't show that they're right.", "quantities": [{"quantity": "the barrier from the lowest earlier minimum on the surface to the saddle, in eV", "methods_and_checks": ["Plane-wave PAW DFT on slabs in VASP 6.6.1, with no zero-point terms. A learned potential proposed the structures, r²SCAN+rVV10 converged them, and any other method is a single point on those. This sort of step missed our check against measurements. Against 4 measured apparent activation energies, of silanes with silica's OH and of water with Al–CH₃, with zero-point terms added, r²SCAN+rVV10 was off by 0.27 eV on average (31% of their mean size), and too low in 2. On the same structures the error was 0.26 eV (30%) in HSE06-D3(BJ), 0.28 eV (33%) in rev-vdW-DF2, 0.48 eV (56%) in RPBE. Of 5 differences over 0.3 eV between those cases, r²SCAN+rVV10 had the right sign in 3, and was off by 0.45 eV (55%) on average. One reference was measured in supercritical CO₂, and one is our slope through two measured rates. No barrier of a metal precursor, or on a nitride, was checked. As a rough test of energies, one molecule's ligand exchanges in r²SCAN+rVV10 released this share of a whole cycle's measured heat, which includes the film's condensation: 72% for Al₂O₃. These checks, and any counts of repeated searches, are from calculations in our DFT code, another code. On our DFT code's structures for 81 cases, VASP's barriers and energies differed from that code's by a mean 0.016 eV in r²SCAN+rVV10 (1.4% of their mean size), by 0.009 eV or less in HSE06-D3(BJ) and RPBE (under 1%), and by 0.031 eV in rev-vdW-DF2 (3%). In the 38 quickest of 64 cases that were repeated whole, r²SCAN+rVV10's values differed by a median 0.013 eV (1%). But three of those searches ended with another path or site, and had values up to fourfold, or 1.5 eV, apart. RPBE has no dispersion term, so can put a state that dispersion binds, as it does a large adsorbed molecule, far too high. The methods' agreement is therefore also counted without it. A value “on a cluster” is a hybrid's on the slab, corrected to the named method on a cluster that is cut from it, and so isn't independent of that hybrid's."], "members": [{"member": "H₂", "r²SCAN+rVV10": 0.74, "CCSD(T) on a cluster": 1.03, "HSE06-D3(BJ)": 0.83, "rev-vdW-DF2": 0.74, "RPBE": 0.97, "ωB97M-V on a cluster": 0.99}, {"member": "H₂O₂", "r²SCAN+rVV10": 0.09, "HSE06-D3(BJ)": 0.26, "rev-vdW-DF2": 0.14, "RPBE": 0.4, "ωB97M-V on a cluster": 0.28}, {"member": "H₂S", "note": "Its own record lists a doubt. Its barrier is out of a deeper well, in which a bond has already changed.", "r²SCAN+rVV10": 0.24, "CCSD(T) on a cluster": 0.28, "HSE06-D3(BJ)": 0.16, "rev-vdW-DF2": 0.19, "RPBE": 0.3, "ωB97M-V on a cluster": 0.25}, {"member": "N₂H₄", "note": "Its own record lists a doubt.", "r²SCAN+rVV10": 0.07, "HSE06-D3(BJ)": 0.1, "rev-vdW-DF2": 0.05, "RPBE": 0.1, "ωB97M-V on a cluster": 0.16}], "agreement": {"margin": 0.03, "all methods but CCSD(T) on a cluster and RPBE and ωB97M-V on a cluster": {"on_each_member's_sign": {"agree": 4, "disagree": 0}, "on_each_pair's_order": {"agree": 4, "disagree": 1, "too_close_to_tell": 1}}, "all methods": {"on_each_member's_sign": {"agree": 4, "disagree": 0}, "on_each_pair's_order": {"agree": 4, "disagree": 1, "too_close_to_tell": 1}}, "HSE06-D3(BJ) against r²SCAN+rVV10": {"on_each_member's_sign": {"agree": 4, "disagree": 0}, "on_each_pair's_order": {"agree": 4, "disagree": 1, "too_close_to_tell": 1}, "mean_difference": 0.0525, "mean_absolute_difference_as_percent_of_the_mean_size": 32.5, "mean_absolute_difference_in_changes_between_members_as_percent_of_their_mean_size": 37.5}, "rev-vdW-DF2 against r²SCAN+rVV10": {"on_each_member's_sign": {"agree": 4, "disagree": 0}, "on_each_pair's_order": {"agree": 5, "disagree": 0, "too_close_to_tell": 1}, "mean_difference": -0.005, "mean_absolute_difference_as_percent_of_the_mean_size": 10.5, "mean_absolute_difference_in_changes_between_members_as_percent_of_their_mean_size": 14.8}, "RPBE against r²SCAN+rVV10": {"on_each_member's_sign": {"agree": 4, "disagree": 0}, "on_each_pair's_order": {"agree": 4, "disagree": 1, "too_close_to_tell": 1}, "mean_difference": 0.158, "mean_absolute_difference_as_percent_of_the_mean_size": 55.3, "mean_absolute_difference_in_changes_between_members_as_percent_of_their_mean_size": 46.8}, "ωB97M-V on a cluster against r²SCAN+rVV10": {"on_each_member's_sign": {"agree": 4, "disagree": 0}, "on_each_pair's_order": {"agree": 4, "disagree": 0, "too_close_to_tell": 2}, "mean_difference": 0.135, "mean_absolute_difference_as_percent_of_the_mean_size": 47.4, "mean_absolute_difference_in_changes_between_members_as_percent_of_their_mean_size": 38.0}, "CCSD(T) on a cluster against r²SCAN+rVV10": {"on_each_member's_sign": {"agree": 2, "disagree": 0}, "on_each_pair's_order": {"agree": 1, "disagree": 0}, "mean_difference": 0.165, "mean_absolute_difference_as_percent_of_the_mean_size": 33.7, "mean_absolute_difference_in_changes_between_members_as_percent_of_their_mean_size": 50.0}}}, {"quantity": "the largest rise on the whole way from the reactants to the products, any desorption included, in eV", "methods_and_checks": ["Plane-wave PAW DFT on slabs in VASP 6.6.1, with no zero-point terms. A learned potential proposed the structures, r²SCAN+rVV10 converged them, and any other method is a single point on those. This sort of step missed our check against measurements. Against 4 measured apparent activation energies, of silanes with silica's OH and of water with Al–CH₃, with zero-point terms added, r²SCAN+rVV10 was off by 0.27 eV on average (31% of their mean size), and too low in 2. On the same structures the error was 0.26 eV (30%) in HSE06-D3(BJ), 0.28 eV (33%) in rev-vdW-DF2, 0.48 eV (56%) in RPBE. Of 5 differences over 0.3 eV between those cases, r²SCAN+rVV10 had the right sign in 3, and was off by 0.45 eV (55%) on average. One reference was measured in supercritical CO₂, and one is our slope through two measured rates. No barrier of a metal precursor, or on a nitride, was checked. As a rough test of energies, one molecule's ligand exchanges in r²SCAN+rVV10 released this share of a whole cycle's measured heat, which includes the film's condensation: 72% for Al₂O₃. These checks, and any counts of repeated searches, are from calculations in our DFT code, another code. On our DFT code's structures for 81 cases, VASP's barriers and energies differed from that code's by a mean 0.016 eV in r²SCAN+rVV10 (1.4% of their mean size), by 0.009 eV or less in HSE06-D3(BJ) and RPBE (under 1%), and by 0.031 eV in rev-vdW-DF2 (3%). In the 38 quickest of 64 cases that were repeated whole, r²SCAN+rVV10's values differed by a median 0.013 eV (1%). But three of those searches ended with another path or site, and had values up to fourfold, or 1.5 eV, apart. RPBE has no dispersion term, so can put a state that dispersion binds, as it does a large adsorbed molecule, far too high. The methods' agreement is therefore also counted without it. A value “on a cluster” is a hybrid's on the slab, corrected to the named method on a cluster that is cut from it, and so isn't independent of that hybrid's."], "members": [{"member": "H₂", "r²SCAN+rVV10": 0.74, "CCSD(T) on a cluster": 1.03, "HSE06-D3(BJ)": 0.83, "rev-vdW-DF2": 0.74, "RPBE": 1.04, "ωB97M-V on a cluster": 0.99}, {"member": "H₂O₂", "r²SCAN+rVV10": 0.96, "HSE06-D3(BJ)": 0.79, "rev-vdW-DF2": 0.86, "RPBE": 0.4, "ωB97M-V on a cluster": 0.77}, {"member": "H₂S", "note": "Its own record lists a doubt. Its barrier is out of a deeper well, in which a bond has already changed.", "r²SCAN+rVV10": 0.24, "CCSD(T) on a cluster": 0.28, "HSE06-D3(BJ)": 0.16, "rev-vdW-DF2": 0.19, "RPBE": 0.35, "ωB97M-V on a cluster": 0.25}, {"member": "N₂H₄", "note": "Its own record lists a doubt.", "r²SCAN+rVV10": 0.88, "HSE06-D3(BJ)": 0.68, "rev-vdW-DF2": 0.74, "RPBE": 0.1, "ωB97M-V on a cluster": 0.71}], "agreement": {"margin": 0.03, "all methods but CCSD(T) on a cluster and RPBE and ωB97M-V on a cluster": {"on_each_member's_sign": {"agree": 4, "disagree": 0}, "on_each_pair's_order": {"agree": 4, "disagree": 2}}, "all methods": {"on_each_member's_sign": {"agree": 4, "disagree": 0}, "on_each_pair's_order": {"agree": 3, "disagree": 3}}, "HSE06-D3(BJ) against r²SCAN+rVV10": {"on_each_member's_sign": {"agree": 4, "disagree": 0}, "on_each_pair's_order": {"agree": 4, "disagree": 2}, "mean_difference": -0.09, "mean_absolute_difference_as_percent_of_the_mean_size": 19.1, "mean_absolute_difference_in_changes_between_members_as_percent_of_their_mean_size": 41.7}, "rev-vdW-DF2 against r²SCAN+rVV10": {"on_each_member's_sign": {"agree": 4, "disagree": 0}, "on_each_pair's_order": {"agree": 5, "disagree": 0, "too_close_to_tell": 1}, "mean_difference": -0.0725, "mean_absolute_difference_as_percent_of_the_mean_size": 10.3, "mean_absolute_difference_in_changes_between_members_as_percent_of_their_mean_size": 20.4}, "RPBE against r²SCAN+rVV10": {"on_each_member's_sign": {"agree": 4, "disagree": 0}, "on_each_pair's_order": {"agree": 3, "disagree": 3}, "mean_difference": -0.232, "mean_absolute_difference_as_percent_of_the_mean_size": 62.1, "mean_absolute_difference_in_changes_between_members_as_percent_of_their_mean_size": 170.0}, "ωB97M-V on a cluster against r²SCAN+rVV10": {"on_each_member's_sign": {"agree": 4, "disagree": 0}, "on_each_pair's_order": {"agree": 4, "disagree": 2}, "mean_difference": -0.025, "mean_absolute_difference_as_percent_of_the_mean_size": 22.0, "mean_absolute_difference_in_changes_between_members_as_percent_of_their_mean_size": 65.2}, "CCSD(T) on a cluster against r²SCAN+rVV10": {"on_each_member's_sign": {"agree": 2, "disagree": 0}, "on_each_pair's_order": {"agree": 1, "disagree": 0}, "mean_difference": 0.165, "mean_absolute_difference_as_percent_of_the_mean_size": 33.7, "mean_absolute_difference_in_changes_between_members_as_percent_of_their_mean_size": 50.0}}}, {"quantity": "the saddle's energy from the gas, in eV", "methods_and_checks": ["Plane-wave PAW DFT on slabs in VASP 6.6.1, with no zero-point terms. A learned potential proposed the structures, r²SCAN+rVV10 converged them, and any other method is a single point on those. This sort of step missed our check against measurements. Against 4 measured apparent activation energies, of silanes with silica's OH and of water with Al–CH₃, with zero-point terms added, r²SCAN+rVV10 was off by 0.27 eV on average (31% of their mean size), and too low in 2. On the same structures the error was 0.26 eV (30%) in HSE06-D3(BJ), 0.28 eV (33%) in rev-vdW-DF2, 0.48 eV (56%) in RPBE. Of 5 differences over 0.3 eV between those cases, r²SCAN+rVV10 had the right sign in 3, and was off by 0.45 eV (55%) on average. One reference was measured in supercritical CO₂, and one is our slope through two measured rates. No barrier of a metal precursor, or on a nitride, was checked. As a rough test of energies, one molecule's ligand exchanges in r²SCAN+rVV10 released this share of a whole cycle's measured heat, which includes the film's condensation: 72% for Al₂O₃. These checks, and any counts of repeated searches, are from calculations in our DFT code, another code. On our DFT code's structures for 81 cases, VASP's barriers and energies differed from that code's by a mean 0.016 eV in r²SCAN+rVV10 (1.4% of their mean size), by 0.009 eV or less in HSE06-D3(BJ) and RPBE (under 1%), and by 0.031 eV in rev-vdW-DF2 (3%). In the 38 quickest of 64 cases that were repeated whole, r²SCAN+rVV10's values differed by a median 0.013 eV (1%). But three of those searches ended with another path or site, and had values up to fourfold, or 1.5 eV, apart. RPBE has no dispersion term, so can put a state that dispersion binds, as it does a large adsorbed molecule, far too high. The methods' agreement is therefore also counted without it. A value “on a cluster” is a hybrid's on the slab, corrected to the named method on a cluster that is cut from it, and so isn't independent of that hybrid's."], "members": [{"member": "H₂", "r²SCAN+rVV10": 0.63, "CCSD(T) on a cluster": 0.91, "HSE06-D3(BJ)": 0.71, "rev-vdW-DF2": 0.64, "RPBE": 1.04, "ωB97M-V on a cluster": 0.88}, {"member": "H₂O₂", "r²SCAN+rVV10": -0.89, "HSE06-D3(BJ)": -0.61, "rev-vdW-DF2": -0.77, "RPBE": 0.06, "ωB97M-V on a cluster": -0.55}, {"member": "H₂S", "note": "Its own record lists a doubt. Its barrier is out of a deeper well, in which a bond has already changed.", "r²SCAN+rVV10": -0.43, "CCSD(T) on a cluster": -0.28, "HSE06-D3(BJ)": -0.43, "rev-vdW-DF2": -0.35, "RPBE": 0.21, "ωB97M-V on a cluster": -0.29}, {"member": "N₂H₄", "note": "Its own record lists a doubt.", "r²SCAN+rVV10": -0.89, "HSE06-D3(BJ)": -0.69, "rev-vdW-DF2": -0.77, "RPBE": 0.1, "ωB97M-V on a cluster": -0.62}], "agreement": {"margin": 0.03, "all methods but CCSD(T) on a cluster and RPBE and ωB97M-V on a cluster": {"on_each_member's_sign": {"agree": 4, "disagree": 0}, "on_each_pair's_order": {"agree": 5, "disagree": 0, "too_close_to_tell": 1}}, "all methods": {"on_each_member's_sign": {"agree": 1, "disagree": 3}, "on_each_pair's_order": {"agree": 5, "disagree": 1}}, "HSE06-D3(BJ) against r²SCAN+rVV10": {"on_each_member's_sign": {"agree": 4, "disagree": 0}, "on_each_pair's_order": {"agree": 5, "disagree": 0, "too_close_to_tell": 1}, "mean_difference": 0.14, "mean_absolute_difference_as_percent_of_the_mean_size": 19.7, "mean_absolute_difference_in_changes_between_members_as_percent_of_their_mean_size": 19.1}, "rev-vdW-DF2 against r²SCAN+rVV10": {"on_each_member's_sign": {"agree": 4, "disagree": 0}, "on_each_pair's_order": {"agree": 5, "disagree": 0, "too_close_to_tell": 1}, "mean_difference": 0.0825, "mean_absolute_difference_as_percent_of_the_mean_size": 11.6, "mean_absolute_difference_in_changes_between_members_as_percent_of_their_mean_size": 7.4}, "RPBE against r²SCAN+rVV10": {"on_each_member's_sign": {"agree": 1, "disagree": 3}, "on_each_pair's_order": {"agree": 5, "disagree": 0, "too_close_to_tell": 1}, "mean_difference": 0.748, "mean_absolute_difference_as_percent_of_the_mean_size": 105.3, "mean_absolute_difference_in_changes_between_members_as_percent_of_their_mean_size": 40.8}, "ωB97M-V on a cluster against r²SCAN+rVV10": {"on_each_member's_sign": {"agree": 4, "disagree": 0}, "on_each_pair's_order": {"agree": 5, "disagree": 0, "too_close_to_tell": 1}, "mean_difference": 0.25, "mean_absolute_difference_as_percent_of_the_mean_size": 35.2, "mean_absolute_difference_in_changes_between_members_as_percent_of_their_mean_size": 12.4}, "CCSD(T) on a cluster against r²SCAN+rVV10": {"on_each_member's_sign": {"agree": 2, "disagree": 0}, "on_each_pair's_order": {"agree": 1, "disagree": 0}, "mean_difference": 0.215, "mean_absolute_difference_as_percent_of_the_mean_size": 40.6, "mean_absolute_difference_in_changes_between_members_as_percent_of_their_mean_size": 12.3}}}, {"quantity": "the adsorption energy, in eV", "methods_and_checks": ["Plane-wave PAW DFT on slabs in VASP 6.6.1, with no zero-point terms. A learned potential proposed the structures, r²SCAN+rVV10 converged them, and any other method is a single point on those. This sort of step missed our check against measurements. Against 4 measured apparent activation energies, of silanes with silica's OH and of water with Al–CH₃, with zero-point terms added, r²SCAN+rVV10 was off by 0.27 eV on average (31% of their mean size), and too low in 2. On the same structures the error was 0.26 eV (30%) in HSE06-D3(BJ), 0.28 eV (33%) in rev-vdW-DF2, 0.48 eV (56%) in RPBE. Of 5 differences over 0.3 eV between those cases, r²SCAN+rVV10 had the right sign in 3, and was off by 0.45 eV (55%) on average. One reference was measured in supercritical CO₂, and one is our slope through two measured rates. No barrier of a metal precursor, or on a nitride, was checked. As a rough test of energies, one molecule's ligand exchanges in r²SCAN+rVV10 released this share of a whole cycle's measured heat, which includes the film's condensation: 72% for Al₂O₃. These checks, and any counts of repeated searches, are from calculations in our DFT code, another code. On our DFT code's structures for 81 cases, VASP's barriers and energies differed from that code's by a mean 0.016 eV in r²SCAN+rVV10 (1.4% of their mean size), by 0.009 eV or less in HSE06-D3(BJ) and RPBE (under 1%), and by 0.031 eV in rev-vdW-DF2 (3%). In the 38 quickest of 64 cases that were repeated whole, r²SCAN+rVV10's values differed by a median 0.013 eV (1%). But three of those searches ended with another path or site, and had values up to fourfold, or 1.5 eV, apart. RPBE has no dispersion term, so can put a state that dispersion binds, as it does a large adsorbed molecule, far too high. The methods' agreement is therefore also counted without it. A value “on a cluster” is a hybrid's on the slab, corrected to the named method on a cluster that is cut from it, and so isn't independent of that hybrid's."], "members": [{"member": "H₂", "r²SCAN+rVV10": -0.1, "CCSD(T) on a cluster": -0.11, "HSE06-D3(BJ)": -0.11, "rev-vdW-DF2": -0.1, "RPBE": 0.08, "ωB97M-V on a cluster": -0.11}, {"member": "H₂O₂", "r²SCAN+rVV10": -0.98, "HSE06-D3(BJ)": -0.87, "rev-vdW-DF2": -0.9, "RPBE": -0.34, "ωB97M-V on a cluster": -0.83}, {"member": "H₂S", "note": "Its own record lists a doubt. Its barrier is out of a deeper well, in which a bond has already changed.", "r²SCAN+rVV10": -0.55, "CCSD(T) on a cluster": -0.56, "HSE06-D3(BJ)": -0.57, "rev-vdW-DF2": -0.51, "RPBE": -0.09, "ωB97M-V on a cluster": -0.54}, {"member": "N₂H₄", "note": "Its own record lists a doubt.", "r²SCAN+rVV10": -0.96, "HSE06-D3(BJ)": -0.78, "rev-vdW-DF2": -0.82, "RPBE": 0.0, "ωB97M-V on a cluster": -0.78}], "agreement": {"margin": 0.03, "all methods but CCSD(T) on a cluster and RPBE and ωB97M-V on a cluster": {"on_each_member's_sign": {"agree": 4, "disagree": 0}, "on_each_pair's_order": {"agree": 5, "disagree": 0, "too_close_to_tell": 1}}, "all methods": {"on_each_member's_sign": {"agree": 2, "disagree": 1, "too_close_to_tell": 1}, "on_each_pair's_order": {"agree": 4, "disagree": 1, "too_close_to_tell": 1}}, "HSE06-D3(BJ) against r²SCAN+rVV10": {"on_each_member's_sign": {"agree": 4, "disagree": 0}, "on_each_pair's_order": {"agree": 5, "disagree": 0, "too_close_to_tell": 1}, "mean_difference": 0.065, "mean_absolute_difference_as_percent_of_the_mean_size": 12.4, "mean_absolute_difference_in_changes_between_members_as_percent_of_their_mean_size": 23.6}, "rev-vdW-DF2 against r²SCAN+rVV10": {"on_each_member's_sign": {"agree": 4, "disagree": 0}, "on_each_pair's_order": {"agree": 5, "disagree": 0, "too_close_to_tell": 1}, "mean_difference": 0.065, "mean_absolute_difference_as_percent_of_the_mean_size": 10.0, "mean_absolute_difference_in_changes_between_members_as_percent_of_their_mean_size": 15.1}, "RPBE against r²SCAN+rVV10": {"on_each_member's_sign": {"agree": 2, "disagree": 1, "too_close_to_tell": 1}, "on_each_pair's_order": {"agree": 4, "disagree": 1, "too_close_to_tell": 1}, "mean_difference": 0.56, "mean_absolute_difference_as_percent_of_the_mean_size": 86.5, "mean_absolute_difference_in_changes_between_members_as_percent_of_their_mean_size": 82.6}, "ωB97M-V on a cluster against r²SCAN+rVV10": {"on_each_member's_sign": {"agree": 4, "disagree": 0}, "on_each_pair's_order": {"agree": 5, "disagree": 0, "too_close_to_tell": 1}, "mean_difference": 0.0825, "mean_absolute_difference_as_percent_of_the_mean_size": 13.5, "mean_absolute_difference_in_changes_between_members_as_percent_of_their_mean_size": 23.3}, "CCSD(T) on a cluster against r²SCAN+rVV10": {"on_each_member's_sign": {"agree": 2, "disagree": 0}, "on_each_pair's_order": {"agree": 1, "disagree": 0}, "mean_difference": -0.01, "mean_absolute_difference_as_percent_of_the_mean_size": 3.1, "mean_absolute_difference_in_changes_between_members_as_percent_of_their_mean_size": 0.0}}}, {"quantity": "the reaction energy, in eV", "methods_and_checks": ["Plane-wave PAW DFT on slabs in VASP 6.6.1, with no zero-point terms. A learned potential proposed the structures, r²SCAN+rVV10 converged them, and any other method is a single point on those. This sort of step missed our check against measurements. Against 4 measured apparent activation energies, of silanes with silica's OH and of water with Al–CH₃, with zero-point terms added, r²SCAN+rVV10 was off by 0.27 eV on average (31% of their mean size), and too low in 2. On the same structures the error was 0.26 eV (30%) in HSE06-D3(BJ), 0.28 eV (33%) in rev-vdW-DF2, 0.48 eV (56%) in RPBE. Of 5 differences over 0.3 eV between those cases, r²SCAN+rVV10 had the right sign in 3, and was off by 0.45 eV (55%) on average. One reference was measured in supercritical CO₂, and one is our slope through two measured rates. No barrier of a metal precursor, or on a nitride, was checked. As a rough test of energies, one molecule's ligand exchanges in r²SCAN+rVV10 released this share of a whole cycle's measured heat, which includes the film's condensation: 72% for Al₂O₃. These checks, and any counts of repeated searches, are from calculations in our DFT code, another code. On our DFT code's structures for 81 cases, VASP's barriers and energies differed from that code's by a mean 0.016 eV in r²SCAN+rVV10 (1.4% of their mean size), by 0.009 eV or less in HSE06-D3(BJ) and RPBE (under 1%), and by 0.031 eV in rev-vdW-DF2 (3%). In the 38 quickest of 64 cases that were repeated whole, r²SCAN+rVV10's values differed by a median 0.013 eV (1%). But three of those searches ended with another path or site, and had values up to fourfold, or 1.5 eV, apart. RPBE has no dispersion term, so can put a state that dispersion binds, as it does a large adsorbed molecule, far too high. The methods' agreement is therefore also counted without it. A value “on a cluster” is a hybrid's on the slab, corrected to the named method on a cluster that is cut from it, and so isn't independent of that hybrid's."], "members": [{"member": "H₂", "r²SCAN+rVV10": -0.01, "CCSD(T) on a cluster": 0.01, "HSE06-D3(BJ)": -0.1, "rev-vdW-DF2": 0.01, "RPBE": -0.49, "ωB97M-V on a cluster": -0.07}, {"member": "H₂O₂", "r²SCAN+rVV10": -0.45, "HSE06-D3(BJ)": -0.32, "rev-vdW-DF2": -0.4, "RPBE": -0.66}, {"member": "H₂S", "note": "Its own record lists a doubt. Its barrier is out of a deeper well, in which a bond has already changed.", "r²SCAN+rVV10": -0.66, "CCSD(T) on a cluster": -0.6, "HSE06-D3(BJ)": -0.72, "rev-vdW-DF2": -0.65, "RPBE": -0.94, "ωB97M-V on a cluster": -0.65}, {"member": "N₂H₄", "note": "Its own record lists a doubt.", "r²SCAN+rVV10": -0.22, "HSE06-D3(BJ)": -0.2, "rev-vdW-DF2": -0.2, "RPBE": -0.28}], "agreement": {"margin": 0.03, "all methods but CCSD(T) on a cluster and RPBE and ωB97M-V on a cluster": {"on_each_member's_sign": {"agree": 3, "disagree": 0, "too_close_to_tell": 1}, "on_each_pair's_order": {"agree": 6, "disagree": 0}}, "all methods": {"on_each_member's_sign": {"agree": 3, "disagree": 0, "too_close_to_tell": 1}, "on_each_pair's_order": {"agree": 5, "disagree": 1}}, "HSE06-D3(BJ) against r²SCAN+rVV10": {"on_each_member's_sign": {"agree": 3, "disagree": 0, "too_close_to_tell": 1}, "on_each_pair's_order": {"agree": 6, "disagree": 0}, "mean_difference": 0.0, "mean_absolute_difference_as_percent_of_the_mean_size": 22.4, "mean_absolute_difference_in_changes_between_members_as_percent_of_their_mean_size": 33.9}, "rev-vdW-DF2 against r²SCAN+rVV10": {"on_each_member's_sign": {"agree": 3, "disagree": 0, "too_close_to_tell": 1}, "on_each_pair's_order": {"agree": 6, "disagree": 0}, "mean_difference": 0.025, "mean_absolute_difference_as_percent_of_the_mean_size": 7.5, "mean_absolute_difference_in_changes_between_members_as_percent_of_their_mean_size": 5.5}, "RPBE against r²SCAN+rVV10": {"on_each_member's_sign": {"agree": 3, "disagree": 0, "too_close_to_tell": 1}, "on_each_pair's_order": {"agree": 5, "disagree": 1}, "mean_difference": -0.258, "mean_absolute_difference_as_percent_of_the_mean_size": 76.9, "mean_absolute_difference_in_changes_between_members_as_percent_of_their_mean_size": 61.0}, "CCSD(T) on a cluster against r²SCAN+rVV10": {"on_each_member's_sign": {"agree": 1, "disagree": 0, "too_close_to_tell": 1}, "on_each_pair's_order": {"agree": 1, "disagree": 0}, "mean_difference": 0.04, "mean_absolute_difference_as_percent_of_the_mean_size": 11.9, "mean_absolute_difference_in_changes_between_members_as_percent_of_their_mean_size": 6.2}, "ωB97M-V on a cluster against r²SCAN+rVV10": {"on_each_member's_sign": {"agree": 1, "disagree": 0, "too_close_to_tell": 1}, "on_each_pair's_order": {"agree": 1, "disagree": 0}, "mean_difference": -0.025, "mean_absolute_difference_as_percent_of_the_mean_size": 10.4, "mean_absolute_difference_in_changes_between_members_as_percent_of_their_mean_size": 10.8}}}]}